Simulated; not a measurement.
{"formula": "TiGe2", "space_group": "Fddd", "property": "dilute substitutional solute", "of": {"solute": "Y"}, "method": {"name": "r²SCAN supercell, relaxed in a fixed cell and corrected for its strain", "program": "dft", "known_error": "In pure non-magnetic metals, plain r²SCAN missed 22 measured heats of solution by 0.13 eV on average and up to 0.5, 32 changes of volume by 0.6 Å³ and up to 3.8, with transition metals' the worst, and 18 bindings with a vacancy by 0.07 eV and up to 0.2, and all three heats at saturation were 0.3 to 0.7 eV too high; no compound was checked."}, "notes": ["One atom of Y took the place of one of Ti or Ge in a supercell of 48 atoms that repeats every 10.0 Å, and the atoms were relaxed in the fixed cell. Each of two unlike sites was calculated.", "No site between the atoms was calculated. Each relaxation kept its starting symmetry, so a lower form with less would have been missed. Zero-point motion and the entropy of vibrations are left out.", "The remaining notes are on the crystal's structure and ground state.", "A real form can lie above another if it is made at high pressure or temperature. DFT can also misrank two forms, as r²SCAN puts rutile above anatase, and hcp Co above bcc."], "caution": "Some of these results are doubtful; see the notes after them.", "structure": {"origin_choice": 2, "cell": {"a": 5.031, "b": 8.618, "c": 8.755}, "sites": [["Ti", "8a", 0.125, 0.125, 0.125], ["Ge", "16f", 0.125, 0.4572, 0.125]], "relaxed_in": "r²SCAN", "starting_structure": "a calculated one from the Materials Project"}, "values": {"replaces": "Ti", "heat_of_solution_from_its_element_eV": -0.53, "chemical_potential_of_the_replaced_atom_for_that_heat_from_its_element_eV": -1.33, "heat_of_solution_at_saturation_eV": 1.53, "change_of_volume_Å3_per_solute_atom": 16.0}, "ground_state": {"method": "r²SCAN", "program": "dft", "energy_above_hull_meV_per_atom": 48, "magnetic_order": "none"}, "notes_on_the_results": {"notes": ["Its heat of solution on Ti is −0.53 eV, counted from hcp Y (space group P6_3/mmc, ferromagnetic in r²SCAN, unlike the real metal; the moments lower it by about 40 meV per atom), so dissolving it gives off heat. That is for the growth of the host that favours the solute most, with a chemical potential, counted from the element at 0 K, of −1.33 eV for Ti, in equilibrium with elemental Ge. It would be 0.96 eV on Ge, in the growth that favours each. At saturation the heat on Ti is 1.53 eV, with chemical potentials, counted from the elements at 0 K, of −2.06 eV for Y and −1.33 eV for Ti, in equilibrium with elemental Ge and solid Y₃Ge₅ from the Materials Project. The higher that is, the less dissolves. The host lies 48 meV per atom above its competing phases, which set the chemical potentials. Its own atoms' are on average that much higher, and one element's may be several times that, which would shift the heats.", "Relaxing moves the nearest atoms: 10 Ge by 0.08 Å outwards on average. By the cell's stress and the host's bulk modulus, each atom of Y would swell the crystal by 16.0 Å³, or 101% of a mean atom's volume. For the fixed cell's strain, 0.08 eV has been taken off its energy there. For so large a misfit, larger cells changed the heats by up to 0.2 eV in our tests. No moment was put on the solute.", "The remaining notes are on the crystal's structure and ground state.", "Another structure of this formula, one built by analogy with a form of HfGe₂, in space group Cmcm, lies 10 meV per atom below the crystal."]}, "run_times": {"this_property": ["Choice of a supercell: 3 s on 16 vCPUs (AMD EPYC).", "r²SCAN single point, 3 runs (6 atoms, 12×12×12 k-mesh): 22 to 30 s each on 4 vCPUs (AMD EPYC), summing to 79 s.", "r²SCAN single point, 4 runs (48 atoms): from 51 s (3×3×3 k-mesh, spin-polarised) to 2.5 min (6×6×6 k-mesh) on 16 vCPUs (AMD EPYC), summing to 7.4 min.", "r²SCAN relaxation in a fixed cell, 4 runs (48 atoms, 3×3×3 k-mesh): from 37 s (4 steps) to 86 s (6 steps) on 16 vCPUs (AMD EPYC), summing to 3.7 min.", "Together these used 3.1 vCPU-hours.", "Its runs, timed or not, include those on the perfect crystal, but not any shared ones behind its elements' energies and its competing phases."]}}